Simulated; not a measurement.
{"formula": "Ge", "space_group": "Fd-3m", "property": "a dopant's or impurity's charge states, levels and formation energy", "of": {"defect": "Ir on Ge's site"}, "series": ["Guests on Ge's site in Ge (Fd-3m)", "Ir on Ge's site in different crystals"], "results": {"r²SCAN": {"method": {"name": "r²SCAN supercell at one k-point, searched from several starting structures in PBEsol, corrected for its size, and set against HSE06's band edges, with the energies of the states that are stable or nearly so from a larger supercell of 128 atoms at four k-points", "program": "VASP 6.6.1 for the supercells and the alignment of the band edges, and our DFT code for the host's permittivities, gap in HSE06 and competing phases, with our own scripts for the search, the relaxations and the size correction", "known_error": "As it's run here, against 33 measured levels of 4d and 5d metals on a site (21 in Si or Ge), this method was 0.18 eV off on average, or 14% of the gap (35% at worst), and mostly too high, where guessing mid-gap is 26% off. Any that it didn't find in the gap (5) count as at its edge. That passed our mark. For impurities of all sorts it missed our pass mark in Ge, since it lacked over a fifth of the levels and it often mistook the change from one guest to another: 29 levels were 24% of the gap off on average, and mostly too high. The tests of the method as it's run here weren't blind: the calculation, and our rules for which values count, were refined after results on those cases had been seen, though nothing was fitted to them. Formation energies were checked only for 8 interstitial 3d metals in Si, and were 0.43 eV (16%) from measured ones on average, and mostly too low.", "formation_energies": "They are VASP's, all raised by 0.04 eV, which is our DFT code's difference from it on single points at a charge of 0, each with its own elements. That is because VASP's PAW files here are lighter."}, "values": {"host_band_gap_in_HSE06_eV": 0.76, "stable_charges": [1, 0, -1], "further_charges_may_be_stable": true, "transition_levels": [{"charges": "+1/0", "above_valence_band_eV": 0.12, "below_conduction_band_eV": 0.64}, {"charges": "0/-1", "above_valence_band_eV": 0.44, "below_conduction_band_eV": 0.32}], "formation_energy_with_fermi_level_at_valence_band_top_eV": {"+1": 1.51, "0": 1.64, "-1": 2.08, "-2": 2.96}, "formation_energy_with_fermi_level_in_mid_gap_eV": 1.64, "growth_for_these_energies": {"favours_the_defect": "most", "chemical_potentials_from_elements_at_0_K_eV": {"Ir": -0.8, "Ge": 0.0}, "in_equilibrium_with": ["solid Ir₄Ge₅ from the Materials Project"]}, "unpaired_electrons": {"+1": 0, "0": 1, "-1": 0}, "capture_of_a_carrier": {"check_of_the_relaxation_energy": {"method": "r²SCAN in VASP, on its own structures, corrected for each cell's size", "in_the_first_supercell_at_one_k_point_eV": 0.21, "in_128_atoms_with_four_k_points_eV": 0.05, "note": "If the defect's level is nearly degenerate, those four can hide a real Jahn–Teller distortion, and that cell's value may itself be too low."}, "doubt": "In r²SCAN a larger supercell with four k-points makes the relaxation energy 76% lower. If the defect's level is nearly degenerate, those four can hide a real Jahn–Teller distortion, and that cell's value may itself be too low. Neither cell's value is known to be right. This capture's own is the first cell's, so it and the distance, Huang–Rhys factor, barrier and emission that go with it can't be trusted. The zero-phonon line doesn't depend on it.", "charge_before": -1, "captures": "hole", "zero_phonon_line_eV": 0.44, "relaxation_energy_eV": 0.21, "mean_phonon_energy_meV": null, "huang_rhys_factor": null, "classical_barrier_to_nonradiative_capture_eV": null, "emission_peak_if_radiative_eV": null, "emission_width_at_300_K_eV": null}}, "bader_charges": {"method": "Bader's partition of r²SCAN's density in our DFT code, on VASP's structures and spins, in units of e. They are usually much smaller than formal charges.", "by_the_cell's_charge": {"+1": {"guest": -0.67, "atom_that_it_replaces": 0.0, "nearest_neighbours": [{"element": "Ge", "count": 4, "mean_charge": 0.19, "in_the_perfect_crystal": 0.0}]}, "0": {"guest": -0.75, "atom_that_it_replaces": 0.0, "nearest_neighbours": [{"element": "Ge", "count": 4, "mean_charge": 0.19, "in_the_perfect_crystal": 0.0}]}, "−1": {"guest": -0.81, "atom_that_it_replaces": 0.0, "nearest_neighbours": [{"element": "Ge", "count": 4, "mean_charge": 0.19, "in_the_perfect_crystal": 0.0}]}}}, "second_code": {"method": "Our DFT code repeated the stable states in r²SCAN as single points on VASP's structures and spins, with its own PAW files and its own energies of the elements. It then searched each for a lower electronic state, with the spin free and the atoms held. The structures, the band edges, any change in a larger supercell and any hydrogen-like estimate are taken from the first calculation, so those aren't checked.", "levels_above_valence_band": {"(+1/0)": {"VASP_eV": 0.12, "dft_eV": 0.12, "difference_as_percent_of_the_gap": -0.8}, "(0/−1)": {"VASP_eV": 0.44, "dft_eV": 0.43, "difference_as_percent_of_the_gap": -1.6}}, "formation_energy_from_the_elements_in_mid_gap": {"VASP_eV": 0.79, "dft_eV": 0.83, "difference_as_percent": 5.2}, "search_by_charge": {"+1": "It found no state more than 0.05 eV lower.", "0": "It found no state more than 0.05 eV lower.", "−1": "It found no state more than 0.05 eV lower."}}, "g0w0": {"method": "Our DFT code ran G₀W₀ from r²SCAN, without spin–orbit coupling, on the host's own cell, with a k-mesh of 4×4×4, and on the defect's closed shells, with the supercell's 54 sites and one k-point. A closed shell's quasiparticle gives the level with the atoms held, and our own code corrects that for the cell's size, taking its charge as a point. VASP's energy of the relaxation that follows is added where an electron leaves, and subtracted where one arrives. A level that takes several electrons at once is the mean of its steps. These levels weren't converged in the cell's size or checked against measurements, and a d or f level can depend strongly on the functional from which G₀W₀ starts.", "host's_gap_eV": 0.74, "levels": {"(+1/0)": {"r²SCAN's_level_as_percent_of_HSE06's_gap": 16, "G₀W₀'s_level_above_its_valence_band_eV": 0.18, "as_percent_of_its_gap": 24, "steps": [{"from_charge": 1, "to_charge": 0, "G₀W₀'s_level_with_the_atoms_held_eV": 0.16, "r²SCAN's_relaxation_energy_eV": 0.16, "change_in_a_larger_supercell_eV": 0.18}]}, "(0/−1)": {"r²SCAN's_level_as_percent_of_HSE06's_gap": 58, "G₀W₀'s_level_above_its_valence_band_eV": 0.49, "as_percent_of_its_gap": 66, "steps": [{"from_charge": -1, "to_charge": 0, "G₀W₀'s_level_with_the_atoms_held_eV": 0.06, "r²SCAN's_relaxation_energy_eV": 0.21, "change_in_a_larger_supercell_eV": 0.22}]}}}}, "HSE06": {"method": {"name": "HSE06 supercell at one k-point, with the atoms relaxed from where r²SCAN left them after a search in PBEsol, and corrected for its size, with r²SCAN's changes of energy in a larger supercell of 128 atoms at four k-points", "program": "Our DFT code, after the semilocal runs in VASP 6.6.1, with our own scripts for the search, the relaxations and the size correction", "known_error": "As it's run here, against 33 measured levels of 4d and 5d metals on a site (21 in Si or Ge), this method was 0.12 eV off on average, or 10% of the gap (32% at worst), and mostly too high, where guessing mid-gap is 26% off. Any that it didn't find in the gap (6) count as at its edge. That passed our mark. For impurities of all sorts it missed our pass mark in Ge, since it lacked over a fifth of the levels and it often mistook the change from one guest to another: 30 levels were 24% of the gap off on average, and mostly too high. The tests of the method as it's run here weren't blind: the calculation, and our rules for which values count, were refined after results on those cases had been seen, though nothing was fitted to them."}, "values": {"host_band_gap_eV": 0.76, "stable_charges": [1, 0, -1], "further_charges_may_be_stable": true, "transition_levels": [{"charges": "+1/0", "above_valence_band_eV": 0.12, "below_conduction_band_eV": 0.64}, {"charges": "0/-1", "above_valence_band_eV": 0.4, "below_conduction_band_eV": 0.36}]}}, "DD-RSH-CAM": {"method": {"name": "DD-RSH-CAM supercell at one k-point, with the atoms relaxed from where r²SCAN left them after a search in PBEsol, and corrected for its size, with r²SCAN's changes of energy in a larger supercell of 128 atoms at four k-points", "program": "Our DFT code, after the semilocal runs in VASP 6.6.1, with our own scripts for the search, the relaxations and the size correction", "known_error": "As it's run here, against 31 measured levels of 4d and 5d metals on a site (21 in Si or Ge), this method was 0.17 eV off on average, or 13% of the gap (32% at worst), and mostly too high, where guessing mid-gap is 25% off. Any that it didn't find in the gap (6) count as at its edge. That passed our mark. It gave no value for 2 more. For impurities of all sorts it missed our pass mark in Ge, since it lacked over a fifth of the levels and it often mistook the change from one guest to another: 30 levels were 23% of the gap off on average, and mostly too high. The tests of the method as it's run here weren't blind: the calculation, and our rules for which values count, were refined after results on those cases had been seen, though nothing was fitted to them."}, "values": {"host_band_gap_eV": 0.71, "stable_charges": [1, 0, -1], "further_charges_may_be_stable": true, "transition_levels": [{"charges": "+1/0", "above_valence_band_eV": 0.1, "below_conduction_band_eV": 0.61}, {"charges": "0/-1", "above_valence_band_eV": 0.35, "below_conduction_band_eV": 0.36}], "capture_of_a_carrier": {"check_of_the_relaxation_energy": {"method": "r²SCAN in VASP, on its own structures, corrected for each cell's size", "in_the_first_supercell_at_one_k_point_eV": 0.2, "in_128_atoms_with_four_k_points_eV": 0.05, "note": "If the defect's level is nearly degenerate, those four can hide a real Jahn–Teller distortion, and that cell's value may itself be too low."}, "doubt": "In r²SCAN a larger supercell with four k-points makes the relaxation energy 75% lower. If the defect's level is nearly degenerate, those four can hide a real Jahn–Teller distortion, and that cell's value may itself be too low. Neither cell's value is known to be right. This capture's own is the first cell's, so it and the distance, Huang–Rhys factor, barrier and emission that go with it can't be trusted. The zero-phonon line doesn't depend on it.", "charge_before": 0, "captures": "electron", "zero_phonon_line_eV": 0.36, "relaxation_energy_eV": 0.28, "mean_phonon_energy_meV": 18, "huang_rhys_factor": null, "classical_barrier_to_nonradiative_capture_eV": null, "emission_peak_if_radiative_eV": null, "emission_width_at_300_K_eV": null}}}}, "formation_energy_from_the_elements_in_mid_gap": {"about": "The guest comes from its element at 0 K, and any atom that it replaces returns to its own, so no compound limits their chemical potentials. The Fermi level is in the middle of HSE06's gap, and each method has its own lowest charge there. The elements have r²SCAN's structures and magnetic orders in each method, but for weak moments and moves worth under 0.05 eV, and any change that r²SCAN found in a larger supercell is added in each. Unless it's noted otherwise, the r²SCAN and rev-vdW-DF2 values are VASP's, shifted by our DFT code's difference from it on single points in r²SCAN. The HSE06 value comes from the same code and supercells as its levels, with no dispersion forces. The rev-vdW-DF2 value comes from single points in VASP on r²SCAN's structures and spins, at each charge within 0.5 eV of the lowest in r²SCAN. HSE06's and rev-vdW-DF2's formation energies haven't been checked against measurements. HSE06's value rests on elemental Ir, and a hybrid is poorly suited to a metal with partly filled d bands.", "r²SCAN": {"program": "VASP, shifted towards our DFT code", "charge": 0, "energy_eV": 0.83}, "HSE06": {"program": "our DFT code", "charge": 0, "energy_eV": 0.92, "by_charge_with_fermi_level_at_valence_band_top_eV": {"+1": 0.8, "0": 0.92, "−1": 1.32}}, "rev-vdW-DF2": {"program": "VASP, shifted towards our DFT code", "charge": 0, "energy_eV": 0.86}, "agreement": {"on_the_sign": "they agree", "spread_eV": 0.09, "spread_as_percent_of_the_mean_size": 10}}, "explaining_quantities": {"about": "These are for the first supercell, and the charges that came out stable, except those whose energy is only an estimate. Each functional relaxes from the last one's structure, and stops once it's predicted to gain under 8 meV more (16 in r²SCAN, after its first step), so distances may be a few hundredths of an Å off its own minimum, or still the last one's. One k-point can split bonds that should be equal, by as much as 6% for a soft centre in a narrow gap, and so a splitting of that size doesn't show a real distortion. A guest's move off its site may be false too. Orbitals are Kohn–Sham ones at the supercell's one k-point, which misses the band edges, and count from that functional's own valence-band top with no correction for the cell's charge, so they aren't transition levels. The nearest atoms needn't all be bonded.", "host_band_edges_on_r²SCAN's_structure_with_the_mean_potentials_aligned": {"r²SCAN": {"valence_band_top_eV": 0.0, "conduction_band_bottom_eV": 0.39}, "HSE06": {"valence_band_top_eV": -0.14, "conduction_band_bottom_eV": 0.62}}, "host_static_permittivity_in_r²SCAN_principal_values": [17.6, 17.6, 17.6], "r²SCAN": {"moments_and_shares": "within VASP's atomic spheres", "nearest_atoms_of_the_replaced_atom_Å": {"Ge": [2.45, 2.45, 2.46, 2.46]}, "by_charge": {"+1": {"nearest_atoms_Å": {"Ge": [2.4, 2.4, 2.41, 2.41]}, "guest_off_its_site_Å": 0.07, "largest_move_of_a_host_atom_Å": 0.1, "the_cell's_moment_μB": 0, "highest_filled_orbital": {"eV": -0.46, "percent_on_the_guest": 6}, "lowest_empty_orbital": {"eV": 0.03, "percent_on_the_guest": 36}}, "0": {"no_atom_moved_in_this_functional": true, "nearest_atoms_Å": {"Ge": [2.36, 2.36, 2.37, 2.37]}, "guest_off_its_site_Å": 0.04, "largest_move_of_a_host_atom_Å": 0.14, "the_cell's_moment_μB": 1, "moment_on_the_guest_μB": 0.27, "highest_filled_orbital": {"eV": -0.29, "percent_on_the_guest": 31}, "lowest_empty_orbital": {"eV": 0.17, "percent_on_the_guest": 36}}, "-1": {"nearest_atoms_Å": {"Ge": [2.34, 2.35, 2.36, 2.36]}, "guest_off_its_site_Å": 0.21, "largest_move_of_a_host_atom_Å": 0.26, "the_cell's_moment_μB": 0, "highest_filled_orbital": {"eV": -0.19, "percent_on_the_guest": 33}, "lowest_empty_orbital": {"eV": 0.71, "percent_on_the_guest": 31}}}}, "HSE06": {"moments_and_shares": "Hirshfeld's and Voronoi's, in our DFT code", "nearest_atoms_of_the_replaced_atom_Å": {"Ge": [2.45, 2.45, 2.46, 2.46]}, "by_charge": {"+1": {"no_atom_moved_in_this_functional": true, "nearest_atoms_Å": {"Ge": [2.4, 2.4, 2.41, 2.41]}, "guest_off_its_site_Å": 0.07, "largest_move_of_a_host_atom_Å": 0.1, "the_cell's_moment_μB": 0, "highest_filled_orbital": {"eV": -0.53, "percent_on_the_guest": 4}, "lowest_empty_orbital": {"eV": 0.36, "percent_on_the_guest": 27}}, "0": {"nearest_atoms_Å": {"Ge": [2.38, 2.39, 2.39, 2.4]}, "guest_off_its_site_Å": 0.06, "largest_move_of_a_host_atom_Å": 0.13, "the_cell's_moment_μB": 1, "moment_on_the_guest_μB": 0.35, "highest_filled_orbital": {"eV": -0.31, "percent_on_the_guest": 22}, "lowest_empty_orbital": {"eV": 0.55, "percent_on_the_guest": 27}}, "-1": {"nearest_atoms_Å": {"Ge": [2.33, 2.35, 2.36, 2.36]}, "guest_off_its_site_Å": 0.26, "largest_move_of_a_host_atom_Å": 0.28, "the_cell's_moment_μB": 0, "highest_filled_orbital": {"eV": -0.36, "percent_on_the_guest": 20}, "lowest_empty_orbital": {"eV": 1.03, "percent_on_the_guest": 23}}}}, "DD-RSH-CAM": {"moments_and_shares": "Hirshfeld's and Voronoi's, in our DFT code", "nearest_atoms_of_the_replaced_atom_Å": {"Ge": [2.45, 2.45, 2.46, 2.46]}, "by_charge": {"+1": {"nearest_atoms_Å": {"Ge": [2.39, 2.39, 2.4, 2.4]}, "guest_off_its_site_Å": 0.08, "largest_move_of_a_host_atom_Å": 0.13, "the_cell's_moment_μB": 0, "highest_filled_orbital": {"eV": -0.5, "percent_on_the_guest": 4}, "lowest_empty_orbital": {"eV": 0.29, "percent_on_the_guest": 26}}, "0": {"nearest_atoms_Å": {"Ge": [2.37, 2.38, 2.38, 2.38]}, "guest_off_its_site_Å": 0.05, "largest_move_of_a_host_atom_Å": 0.14, "the_cell's_moment_μB": 1, "moment_on_the_guest_μB": 0.35, "highest_filled_orbital": {"eV": -0.29, "percent_on_the_guest": 21}, "lowest_empty_orbital": {"eV": 0.45, "percent_on_the_guest": 26}}, "-1": {"nearest_atoms_Å": {"Ge": [2.32, 2.34, 2.35, 2.35]}, "guest_off_its_site_Å": 0.26, "largest_move_of_a_host_atom_Å": 0.29, "the_cell's_moment_μB": 0, "highest_filled_orbital": {"eV": -0.36, "percent_on_the_guest": 18}, "lowest_empty_orbital": {"eV": 0.94, "percent_on_the_guest": 22}}}}}, "structure": {"host": {"relaxed_in": "r²SCAN", "relaxed_by": "our DFT code", "origin_choice": 2, "cell": {"a": 5.676}, "sites": [["Ge", "8a", 0.125, 0.125, 0.125]], "starting_structure": "a measured one from the Crystallography Open Database"}, "defect_in_r²SCAN": {"supercell_vectors_Å": [[8.515, -8.515, 0.0], [8.515, 0.0, 8.515], [0.0, -8.515, 8.515]], "the_16_nearest_atoms_from_the_guest_by_charge_Å": {"+1": [["Ge", 1.36, 1.36, -1.43], ["Ge", -1.36, -1.36, -1.44], ["Ge", -1.41, 1.42, 1.34], ["Ge", 1.42, -1.41, 1.34], ["Ge", -0.02, -2.84, 2.77], ["Ge", -2.85, -0.01, 2.77], ["Ge", 0.03, 2.85, 2.77], ["Ge", 2.85, 0.03, 2.76], ["Ge", -2.83, -2.83, -0.07], ["Ge", 2.83, 2.84, -0.08], ["Ge", -2.85, 2.85, -0.1], ["Ge", 2.86, -2.85, -0.1], ["Ge", -2.83, 0.04, -2.9], ["Ge", 2.83, -0.03, -2.9], ["Ge", 0.04, -2.83, -2.9], ["Ge", -0.03, 2.83, -2.9]], "0": [["Ge", -1.42, -1.41, -1.25], ["Ge", 1.42, 1.4, -1.27], ["Ge", -1.38, 1.34, 1.39], ["Ge", 1.35, -1.37, 1.39], ["Ge", 0.01, 2.82, -2.77], ["Ge", 0.0, -2.83, -2.76], ["Ge", -2.83, -0.01, -2.77], ["Ge", 2.83, 0.01, -2.77], ["Ge", 0.0, 2.82, 2.85], ["Ge", -2.84, 2.83, 0.01], ["Ge", 2.82, -0.01, 2.85], ["Ge", 2.83, -2.84, 0.01], ["Ge", -0.01, -2.83, 2.85], ["Ge", -2.84, 0.0, 2.86], ["Ge", 2.86, 2.86, 0.03], ["Ge", -2.87, -2.88, 0.04]], "-1": [["Ge", -1.52, -1.49, -0.98], ["Ge", 1.5, 1.48, -1.04], ["Ge", -1.33, 1.28, 1.48], ["Ge", 1.29, -1.32, 1.47], ["Ge", -0.06, -2.84, -2.56], ["Ge", 0.05, 2.83, -2.57], ["Ge", -2.85, -0.07, -2.56], ["Ge", 2.85, 0.05, -2.58], ["Ge", -2.83, 2.81, 0.17], ["Ge", 2.81, -2.83, 0.17], ["Ge", -0.02, 2.79, 2.99], ["Ge", 2.79, -0.03, 2.99], ["Ge", 0.0, -2.82, 2.99], ["Ge", -2.82, 0.0, 2.99], ["Ge", 2.91, 2.91, 0.25], ["Ge", -2.94, -2.94, 0.25]]}}}, "notes": {"on all the methods": ["Charges from +1 to −3 were calculated, in a supercell of 54 atoms whose images lie 12.0 Å apart. There, at one mean-value k-point, away from Γ, VASP relaxed 34 defect structures with PBEsol, and then, with r²SCAN, the best at each charge that the defect held. A relaxation stops, often at its first step in the second functional, once it is predicted to gain under 4 meV more in the first or 8 meV in the second (16 after its first step), and that gain is counted. One that runs out of steps may have up to 50 meV left. The size correction (after Kumagai and Oba) uses a static permittivity of 17.6. Across a direct gap of only 0.35 eV that permittivity may be too large, and so the correction too small. Of the structures in PBEsol, 16 began from random distortions, at charges of +1, 0, −1 and −2. Where PBEsol left other forms near the best there, the lowest few were relaxed in r²SCAN too. That stage found no clearly lower state that is counted.", "Only the nearest neighbours are listed, so longer bonds may be left out.", "Every value leaves out spin–orbit coupling, which in r²SCAN narrows the host's gap by 0.09 eV (26%). It is strong in the 5d shell of Ir, so any level or spin that involves that shell is less sure.", "The host was relaxed with its symmetry kept. On a coarser k-mesh that both codes took, VASP's gap with the supercell's PAW files differs from our DFT code's in HSE06 by −0.033 eV (−4.3%), and in DD-RSH-CAM by −0.028 eV (−4.0%).", "DD-RSH-CAM's share of exact exchange comes from the electronic permittivity in r²SCAN, and wasn't made self-consistent. Fitted to the screening in the random-phase approximation on r²SCAN's bands, its inverse range is 1.20 Å⁻¹.", "On r²SCAN's lattice Ge's conduction-band bottom lies at Γ in r²SCAN, and in HSE06 the valleys at Γ and L are level to within 0.01 eV. A shallow donor's estimate takes the mass at Γ, which is much lighter, so it is too shallow.", "The search can still miss a lower structure. In 91 settled defects of a random sample, twelve further random starting structures at each charge that they held lowered the least energy at some Fermi level by over 0.1 eV in 11, in r²SCAN's first supercell. The median of those falls was 0.4 eV (17% of the gap), and the largest 1.9 eV. Counting unstable charges too, 27 of 424 states fell by over 0.1 eV. This record's values include no such further random structures.", "To scale any error here, 0.1 eV is 13% of this crystal's gap in HSE06. The tests and other runs of ours that the methods' notes cite mostly used earlier builds of the programs."], "on r²SCAN": ["Aligned by the mean electrostatic potential, HSE06's valence-band top lies 0.14 eV below r²SCAN's, and its conduction-band bottom 0.23 eV above r²SCAN's, whose gap is 0.39 eV with the supercell's settings. Unless it is said below, a deep level stays put while those edges move, so its depth changes by that edge's shift.", "With r²SCAN, VASP also relaxed the states that are stable or nearly so in a larger supercell, of 128 atoms whose images lie 16.1 Å apart, and corrected them likewise. That changed their energies by −0.03 eV at +1, +0.16 eV at 0, +0.38 eV at −1 and +0.28 eV at −2. In that cell they and the perfect crystal were last relaxed with four k-points in place of one, which by itself changed their energies by up to 0.17 eV. The results include those changes, while the structures and the relaxation that follows a capture are the first cell's. Any other charge takes the change of the nearest one that was repeated. Counting from the valence-band top, the first cell alone gave (0/−1) at 0.22 eV. A still larger cell might move (+1/0), (0/−1) and the formation energy by up to as much again, either way.", "At a charge of −1, it has 4 Ge at 2.35 Å, where Ge had 4 Ge at 2.46 Å. At a charge of 0, with one unpaired electron and 43% of the atoms' spin on one Ir, it has 4 Ge at 2.37 Å, where Ge had 4 Ge at 2.46 Å. At a charge of +1, it has 4 Ge at 2.41 Å, where Ge had 4 Ge at 2.46 Å.", "At a charge of −1 the defect can capture a hole from the valence-band top, which frees 0.44 eV. The atoms then move, by 4.0 amu^½ Å in mass-weighted distance, and give 0.21 eV to phonons. Any error in HSE06's gap passes into these energies. With the atoms held, the captured hole's level lies near its band as the supercell's own run has that, which needn't be at the edge from which these energies count. So it may be mixed with that band's states, which would weaken the forces, and the phonons' energy, the Huang–Rhys factor and any emission's width aren't settled. This isn't the light of a transition within Ir's own d or f shells, which wasn't calculated. In our tests of an earlier version of this method in GaN, emission peaks were 0.15 to 0.9 eV too low, or 4 to 26% of its gap. In r²SCAN a larger supercell with four k-points makes the relaxation energy 76% lower. If the defect's level is nearly degenerate, those four can hide a real Jahn–Teller distortion, and that cell's value may itself be too low. Neither cell's value is known to be right. This capture's own is the first cell's, so it and the distance, Huang–Rhys factor, barrier and emission that go with it can't be trusted. The zero-phonon line doesn't depend on it.", "Where Ir has a partly filled d or f shell, its levels are less sure, since r²SCAN misplaces such a shell.", "These numbers aren't settled, and are only for information. With the Fermi level at the valence-band top, the formation energy came out at 4.20 eV at a charge of −3.", "The level (+1/0) lies inside r²SCAN's own valence band, and would leave the gap if it moved with that edge to HSE06's.", "The chemical potentials rest on energies at 0 K in r²SCAN, by our DFT code, of the elements, the host and any competing phases, each relaxed within its symmetry and searched for lower magnetic states in small cells. Those phases were picked from lists of known and predicted crystals by earlier calculations and learned potentials' estimates, so one may have been missed. Unmeasured cells that seem to be only the host with a little of the guest weren't counted."], "on HSE06": ["Our DFT code then relaxed the perfect cell and six of the defect's structures in HSE06, on the same lattice. The perfect cell's atoms hardly moved. The valence-band top is the perfect cell's highest level, moved by HSE06's step from its k-point to the true top, and the gap of 0.8 eV is HSE06's by our DFT code.", "At each structure's end our DFT code searched for a lower electronic state, with the net spin free. The atoms were held in that search, so it can miss a state that is lower only once they have moved. For the states that count it found none more than 0.03 eV lower.", "With r²SCAN, VASP also relaxed the states that are stable or nearly so in a larger supercell, of 128 atoms whose images lie 16.1 Å apart, and corrected them likewise. That changed their energies by −0.03 eV at +1, +0.16 eV at 0, +0.38 eV at −1 and +0.28 eV at −2. In that cell they and the perfect crystal were last relaxed with four k-points in place of one, which by itself changed their energies by up to 0.17 eV. HSE06 wasn't run in that cell, and its energies at those charges are given the same changes. A still larger cell might move a level by up to as much again, either way. Any other charge takes the change of the nearest one that was repeated.", "As the Fermi level rises through the gap, the defect's charge goes from +1 to 0, then −1. (+1/0) lies 0.12 eV above the valence-band top and 0.64 eV below the conduction-band bottom. (0/−1) lies 0.40 eV above the valence-band top and 0.36 eV below the conduction-band bottom.", "Counting from the valence-band top, the study from r²SCAN's energies, in the same gap, has (+1/0) at 0.12 eV; (0/−1) at 0.44 eV.", "At a charge of −1, it has 4 Ge at 2.33 to 2.36 Å, where Ge had 4 Ge at 2.46 Å, and lies 0.3 Å off the site. At a charge of 0, with one unpaired electron and 35% of the atoms' spin on one Ir, it has 4 Ge at 2.39 Å, where Ge had 4 Ge at 2.46 Å. At a charge of +1, it has 4 Ge at 2.41 Å, where Ge had 4 Ge at 2.46 Å.", "The defect's own relaxation in HSE06 gained 0.00 eV at +1, 0.01 eV at 0, 0.01 eV at −1, 0.00 eV at −2 and 0.01 eV at −3.", "At a charge of −1 the defect can capture a hole from the valence-band top, which frees 0.40 eV. The atoms then move, by 4.6 amu^½ Å in mass-weighted distance, and give 0.30 eV to phonons. Any error in HSE06's gap passes into these energies. With the atoms held, the captured hole's level lies near its band as the supercell's own run has that, which needn't be at the edge from which these energies count. So it may be mixed with that band's states, which would weaken the forces, and the phonons' energy, the Huang–Rhys factor and any emission's width aren't settled. This isn't the light of a transition within Ir's own d or f shells, which wasn't calculated. This hybrid's light, as it's calculated here, wasn't checked against measurement. In r²SCAN a larger supercell with four k-points makes the relaxation energy 76% lower. If the defect's level is nearly degenerate, those four can hide a real Jahn–Teller distortion, and that cell's value may itself be too low. Neither cell's value is known to be right. This capture's own is the first cell's, so it and the distance, Huang–Rhys factor, barrier and emission that go with it can't be trusted. The zero-phonon line doesn't depend on it.", "Where Ir has a partly filled d or f shell, its levels are less sure, since its starting structures and spins come from semilocal functionals, and a hybrid too can misplace such a shell."], "on DD-RSH-CAM": ["Our DFT code then relaxed the perfect cell and six of the defect's structures in DD-RSH-CAM, on the same lattice. The perfect cell's atoms hardly moved. The valence-band top is the perfect cell's highest level, moved by DD-RSH-CAM's step from its k-point to the true top, and the gap of 0.7 eV is DD-RSH-CAM's by our DFT code. DD-RSH-CAM's share of exact exchange falls from 100% at short range to 6% at long range, which is the inverse of the crystal's electronic permittivity, and is half way between at 0.4 Å.", "At each structure's end our DFT code searched for a lower electronic state, with the net spin free. The atoms were held in that search, so it can miss a state that is lower only once they have moved. For the states that count it found none more than 0.03 eV lower.", "With r²SCAN, VASP also relaxed the states that are stable or nearly so in a larger supercell, of 128 atoms whose images lie 16.1 Å apart, and corrected them likewise. That changed their energies by −0.03 eV at +1, +0.16 eV at 0, +0.38 eV at −1 and +0.28 eV at −2. In that cell they and the perfect crystal were last relaxed with four k-points in place of one, which by itself changed their energies by up to 0.17 eV. DD-RSH-CAM wasn't run in that cell, and its energies at those charges are given the same changes. A still larger cell might move a level by up to as much again, either way. Any other charge takes the change of the nearest one that was repeated.", "As the Fermi level rises through the gap, the defect's charge goes from +1 to 0, then −1. (+1/0) lies 0.10 eV above the valence-band top and 0.61 eV below the conduction-band bottom. (0/−1) lies 0.35 eV above the valence-band top and 0.36 eV below the conduction-band bottom.", "Counting from the valence-band top, the study from r²SCAN's energies, in HSE06's gap of 0.8 eV, has (+1/0) at 0.12 eV; (0/−1) at 0.44 eV. That puts (+1/0) 0.64 eV and (0/−1) 0.32 eV below HSE06's conduction-band bottom.", "At a charge of −1, it has 4 Ge at 2.32 to 2.35 Å, where Ge had 4 Ge at 2.46 Å, and lies 0.3 Å off the site. At a charge of 0, with one unpaired electron and 35% of the atoms' spin on one Ir, it has 4 Ge at 2.38 Å, where Ge had 4 Ge at 2.46 Å. At a charge of +1, it has 4 Ge at 2.39 Å, where Ge had 4 Ge at 2.46 Å.", "The defect's own relaxation in DD-RSH-CAM gained 0.01 eV at +1, 0.01 eV at 0, 0.02 eV at −1, 0.01 eV at −2 and 0.01 eV at −3.", "At a charge of 0 the defect can capture an electron from the conduction-band bottom, which frees 0.36 eV. The atoms then move, by 4.9 amu^½ Å in mass-weighted distance, and give 0.28 eV to phonons. By the forces that set off that motion, the phonons' mean energy is 18 meV. Any error in DD-RSH-CAM's gap passes into these energies. This isn't the light of a transition within Ir's own d or f shells, which wasn't calculated. This hybrid's light, as it's calculated here, wasn't checked against measurement. In r²SCAN a larger supercell with four k-points makes the relaxation energy 75% lower. If the defect's level is nearly degenerate, those four can hide a real Jahn–Teller distortion, and that cell's value may itself be too low. Neither cell's value is known to be right. This capture's own is the first cell's, so it and the distance, Huang–Rhys factor, barrier and emission that go with it can't be trusted. The zero-phonon line doesn't depend on it.", "Where Ir has a partly filled d or f shell, its levels are less sure, since its starting structures and spins come from semilocal functionals, and a hybrid too can misplace such a shell.", "The level (+1/0) lies so near the valence-band top that the charge +1 may not be stable."]}, "run_times": ["HSE06 single point, with a search for lower states, in our DFT code (54 atoms): 157 s on 8 vCPUs (AMD EPYC).", "HSE06 relaxation, with a search for lower states, in our DFT code, 6 runs (54 atoms): 9 to 39 s each on one H200.", "HSE06 band edges of the host in our DFT code (2 atoms): 3 s on 16 vCPUs (AMD EPYC).", "HSE06 relaxation, with a search for lower states, in our DFT code (54 atoms): 14 s on one H100.", "DD-RSH-CAM single point, with a search for lower states, in our DFT code (54 atoms): 198 s on 8 vCPUs (AMD EPYC).", "DD-RSH-CAM relaxation, with a search for lower states, in our DFT code, 5 runs (54 atoms): 18 to 34 s each on one H200.", "DD-RSH-CAM band edges of the host in our DFT code (2 atoms): 4 s on 16 vCPUs (AMD EPYC).", "DD-RSH-CAM relaxation, with a search for lower states, in our DFT code, 2 runs (54 atoms): 24 to 51 s each on one H100.", "HSE06 single point, with a search for lower states, in our DFT code (54 atoms): 14 s on one H100.", "DD-RSH-CAM single point, with a search for lower states, in our DFT code (54 atoms): 18 s on one H100.", "HSE06 single point of a reference in our DFT code, 2 runs (1 to 2 atoms): 16 to 20 s each on 8 vCPUs (AMD EPYC).", "r²SCAN single point, with a search for lower states, in our DFT code, 4 runs (54 atoms): 47 to 127 s each on 8 vCPUs (AMD EPYC).", "r²SCAN single point of a reference in our DFT code, 2 runs (1 to 2 atoms): 4 to 5 s each on 8 vCPUs (AMD EPYC).", "G₀W₀ of the host in our DFT code (2 atoms): 18 s on 16 vCPUs (AMD EPYC).", "G₀W₀ of a doped supercell in our DFT code, 2 runs (54 atoms): 94 to 127 s each on 16 vCPUs (AMD EPYC, Intel Xeon)."]}